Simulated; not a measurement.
{"formula": "Zr5MnSb3", "space_group": "P-62m", "property": "surface energy and work function", "of": {"face": "(1 0 -1 0)", "termination": "Sb, with Sb at 0.14 Å and 2 Zr at 0.43 Å beneath it as cut"}, "method": {"name": "r²SCAN on a slab", "program": "dft", "known_error": "In our r²SCAN tests on four faces of Fe and Ni, work functions were 0.25 to 1.0 eV too low, and Fe's mean surface energy matched measurement; other magnets' are untested."}, "notes": ["The slab was started in the crystal's magnetic order, and no other was tried at the face.", "The surface stress is rough: in our test on one face of a metal, it went from 0.8 to 1.9 N/m with the mesh and the thickness.", "The moments are sizes, for each element's outermost atoms, however deep those lie. Each is within a sphere whose radius is about 0.4 of its atom's shortest bond, so a change in that bond at the face changes the value by that alone.", "The cut breaks 23.7 Zr–Sb (2.96 to 3.10 Å) and 15.8 Zr–Zr (3.44 to 3.60 Å) bonds per nm², for the two new faces together.", "The slab is bare and stoichiometric. A learned potential (PET-OMat) chose its cut and starting positions, from which r²SCAN relaxed it. A reconstruction may have been missed, and no other thickness was tried.", "The values leave out spin–orbit coupling.", "The remaining notes are on the crystal's structure and ground state.", "r²SCAN can give a metal moments that are too large, or that the real one lacks, and can choose the wrong order."], "caution": "Some of these results are doubtful; see the notes after them.", "structure": {"cell": {"a": 8.689, "c": 5.826}, "sites": [["Zr", "3f", 0.2555, 0, 0], ["Zr", "3g", 0.7137, 0, 0.5], ["Zr", "4h", "1/3", "2/3", 0.2518], ["Mn", "2e", 0, 0, 0.2854], ["Sb", "3f", 0.6093, 0, 0], ["Sb", "3g", 0.3725, 0, 0.5]], "relaxed_in": "r²SCAN", "starting_structure": "a calculated one from the Materials Cloud three-dimensional crystals database, as copied in the data set Massive Atomic Diversity", "slab": {"atoms": 72, "thickness_A": 15.1, "surface_cell": {"a": 10.46, "b": 10.46, "gamma": 67.7}}}, "values": {"surface_energy_J_per_m2": 1.13, "work_function_eV": 4.0, "tensile_surface_stress_averaged_over_directions_N_per_m": 2.3, "outer_atoms_move_out_from_slab_middle_A": {"Sb": 0.1}, "moment_within_spheres_of_topmost_atoms_μB": {"Mn": 3.15}, "their_moment_within_spheres_in_the_crystal_μB": {"Mn": 3.39}}, "ground_state": {"method": "r²SCAN", "program": "dft", "energy_above_hull_meV_per_atom": 56, "magnetic_order": "antiferromagnetic"}, "notes_on_the_results": {"notes": ["The final run, on a finer mesh than the relaxation's, leaves forces of up to 0.08 eV/Å, so the moves are rough.", "The remaining notes are on the crystal's structure and ground state.", "The crystal's relaxation began in space group P6_3/mcm with 18 atoms in the primitive cell, and didn't keep that symmetry.", "Against the structure on which the magnetic orders were first compared, the lowest one's relaxation shifts atoms by up to 0.21 Å."]}, "run_times": {"this_property": ["The learned potential PET-OMat, first guess at the structure, which DFT may not use (36 atoms): 9 s on 4 vCPUs (Intel Xeon).", "The learned potential PET-OMat, screening and relaxations of candidate slabs, 4 runs: from 8 s (at most 105 atoms) to 1.8 min (at most 96 atoms, 4 faces) on 16 vCPUs (AMD EPYC), summing to 4.0 min.", "r²SCAN relaxation in a fixed cell, 2 runs (72 atoms, spin-polarised, cell with vacuum): 8.4 min (15 k-points, 9 steps) and 29 min (16 k-points, 6 steps) on 16 vCPUs.", "r²SCAN relaxation in a fixed cell, 3 runs (72 atoms, spin-polarised, cell with vacuum): from 18 min (20 k-points, 17 steps) to 56 min (20 k-points, 18 steps) on 32 vCPUs, summing to 2.0 h.", "r²SCAN single point, 8 runs (spin-polarised): from 2.9 min (36 atoms, 324 k-points) to 48 min (72 atoms, 36 k-points, cell with vacuum) on 16 vCPUs, summing to 3.1 h.", "Together these used 123 vCPU-hours.", "These runs were for 5 cuts of its faces together."]}}